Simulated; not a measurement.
{"formula": "SrB4O7", "space_group": "Pmn2_1", "property": "relaxed structure and ground state", "method": {"name": "rev-vdW-DF2", "program": "VASP 6.6.1", "in_general": "The crystal is relaxed with density functional theory in VASP, a plane-wave PAW code, using rev-vdW-DF2, a nonlocal van der Waals functional, with spin. DFT starts from a learned potential's guess (PET-MAD or PET-OMat) where that lies near the starting structure, and from the starting structure too where the guess goes far. A few collinear magnetic orders are tried wherever a moment survives, and the relaxation keeps the starting symmetry unless such an order lowers it. All this is at 0 K, for perfectly ordered crystals, without zero-point energy, spin–orbit coupling or a Hubbard U. VASP gives the energies, forces and stresses, and our own optimiser moves the atoms and the cell, with the stress corrected for the finite cutoff."}, "values": {"volume_Å3_per_atom": 8.44, "density_g_per_cm3": 3.98, "formation_energy_eV_per_atom": -2.77, "band_gap_eV": 7.27, "least_direct_gap_eV": 7.62, "magnetic_order": "none"}, "structure": {"cell": {"a": 10.736, "b": 4.439, "c": 4.25}, "sites": [["Sr", "2a", 0, 0.2094, 0], ["B", "4b", 0.1215, 0.6737, 0.4676], ["B", "4b", 0.2492, 0.8211, 0.9919], ["O", "2a", 0, 0.7763, 0.5736], ["O", "4b", 0.1352, 0.7242, 0.1296], ["O", "4b", 0.1401, 0.3555, 0.5406], ["O", "4b", 0.2234, 0.8663, 0.6334]], "relaxed_in": "rev-vdW-DF2", "starting_structure": "a measured one from the Crystallography Open Database", "before_relaxation": {"space_group": "Pmn2_1", "cell": {"a": 10.724, "b": 4.447, "c": 4.239}, "sites": [["Sr", "2a", 0, 0.212, 0], ["B", "4b", 0.122, 0.674, 0.469], ["B", "4b", 0.249, 0.821, 0.995], ["O", "2a", 0, 0.774, 0.576], ["O", "4b", 0.135, 0.726, 0.132], ["O", "4b", 0.141, 0.357, 0.541], ["O", "4b", 0.223, 0.868, 0.636]]}}, "measured": ["Measured at an unlisted temperature: a = 10.724 Å, b = 4.447 Å and c = 4.239 Å (Gaodeng Xuexiao Huaxue Xuebao 22, 154, 2001; COD 1532016). The relaxed volume is 0.2% larger. In the measured cell, the relaxed fractional coordinates put every atom within 0.02 Å of its measured place."], "notes_on_the_results": {"notes": ["Relaxed SrB₄O₇: space group Pmn2_1, 24 atoms in the primitive cell, 8.44 Å³ per atom, 3.98 g/cm³", "Neighbours: Sr has 13 O at 2.55 to 3.10 Å [2 more O at 3.24 Å]. B1 and B2 have 4 O at 1.42 to 1.56 Å. O1 has 2 B at 1.45 Å (128° apart) and 3 Sr (1 at 2.64 and 2 at 3.10 Å). O2 and O3 have 2 B at 1.42 to 1.46 Å (122 to 128° apart) and 2 Sr at 2.55 to 2.82 Å. O4 has 3 B (1 at 1.54 and 2 at 1.56 Å) and 1 Sr at 3.04 Å. The shortest Sr–B distance is 3.15 Å.", "Formation energy: −2.770 eV per atom, from fcc Sr (space group Fm-3m), α-rhombohedral B (space group R-3m) and O₂ molecules.", "Magnetism: no moments survive from a start with parallel spins.", "Band gap (rev-vdW-DF2): 7.27 eV, indirect, from the zone-boundary point k = (0.5, 0.5, 0.5) to Γ. The least direct gap is 7.62 eV, at Γ. Here k is in the reciprocal axes of the conventional cell."]}, "run_times": {"this_calculation": ["VASP, rev-vdW-DF2 single point, 2 runs (24 atoms): 70 s (24 k-points, spin-polarised, light settings) and 89 s (100 k-points) on 32 vCPUs (AMD EPYC).", "The learned potential PET-OMat, finite-difference Hessian to precondition DFT's relaxation (24 atoms): 12 s on 4 vCPUs (AMD EPYC).", "VASP, rev-vdW-DF2 relaxation (24 atoms, 24 k-points, 4 steps): 3.1 min on 32 vCPUs (Intel Xeon).", "VASP, rev-vdW-DF2 single point with band energies (24 atoms, 60 k-points, bands at 116 k-points): 2.1 min on 32 vCPUs (AMD EPYC).", "Together these used 4.2 vCPU-hours."]}}